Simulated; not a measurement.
{"formula": "Hf2NiPt9", "space_group": "P4/mmm", "property": "Bader charges", "method": {"name": "r²SCAN, with Bader's analysis of the density", "program": "our DFT code", "known_error": "In our tests on over 100 crystals, our DFT code's and VASP's mean charges of an element differed by 0.01 e in the median, and by about 0.3 e at most, in perchlorates, where our DFT code's match a calculation with all the electrons."}, "notes": ["Sites are numbered by element in the order of the structure's list, and are given only where an element's atoms differ by 0.05 e or more.", "A Bader charge is not an oxidation state: in a salt it's usually smaller, and in an alloy it also counts how the atoms share the space.", "Our own script averages the atoms' charges, and gives any maximum of the density on a bond between two like atoms of a non-metal or metalloid to those atoms.", "Electrons between the atoms, as in an electride, count as an atom's unless the density has a maximum there.", "The values leave out spin–orbit coupling.", "The remaining notes are on the crystal's structure and ground state.", "r²SCAN can give a metal moments that are too large, or that the real one lacks, and can choose the wrong order."], "structure": {"cell": {"a": 3.964, "c": 11.879}, "sites": [["Hf", "2g", 0, 0, 0.3258], ["Ni", "1a", 0, 0, 0], ["Pt", "1c", 0.5, 0.5, 0], ["Pt", "2e", 0, 0.5, 0.5], ["Pt", "2h", 0.5, 0.5, 0.3315], ["Pt", "4i", 0, 0.5, 0.1622]], "relaxed_in": "r²SCAN", "starting_structure": "a calculated one from the Alexandria database"}, "values": {"mean_charges_e": {"Hf": 2.0, "Ni": 0.61, "Pt": -0.51}, "charges_of_unlike_sites_e": {"Pt1": -0.28, "Pt2": -0.62, "Pt3": -0.64, "Pt4": -0.45}, "mean_basin_volumes_Å3": {"Hf": 11.2, "Ni": 10.4, "Pt": 17.1}}, "ground_state": {"method": "r²SCAN", "program": "our DFT code", "energy_above_hull_meV_per_atom": 9, "magnetic_order": "antiferromagnetic"}, "run_times": {"this_property": ["Our DFT code, r²SCAN single point with Bader charges (24 atoms, 280 k-points, spin-polarised): 6.2 min on 16 vCPUs (Intel Xeon)."]}}